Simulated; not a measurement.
{"material": "amorphous SiO₂/largely crystalline HfO₂ with an oxide layer of Li", "family": "dipole layers between amorphous silica and largely crystalline hafnia", "design": {"dopant": "Li", "codopant": null, "share": 50}, "added_cations_1e14_per_cm2": {"Li": 7.26}, "method": "Learned potentials made this structure. NEP89 quenched the two films, and PET-MAD relaxed them, and then, with every mass set to 25 u, melted the middle of the stack at 5000 K, held it at 3200 K for 4.5 ps, cooled it to 1400 K in 9 ps and then to 100 K, and relaxed it. r²SCAN at 500 eV (PAW, Γ point, dipole correction) then relaxed it for up to 12 steps, towards 0.12 eV/Å. Atoms tagged 0 stayed where the potentials put them, and those tagged 2 moved as one body. The undoped stacks' and crystalline oxides' values were calculated beforehand in the DFT code, with the same PAW files. A threshold shift is the vacuum step of a blank, which is the same stack with a layer of HfO₂, less this stack's.", "check_against_measurements": "This method missed its check: for six elements, differences between mean shifts were 0.32 V off, where 0.25 was allowed and predicting no change gives 0.44. That supports a large change's direction, and not its size. The other quantities are unchecked. No measured shift was compared for Li.", "limits": "There is no silicon channel, gate metal or fixed charge, and the layer was put at the interface by hand. The potentials have no explicit long-range electrostatics. PET-MAD's energies favour large dipoles more than r²SCAN's do, so it probably exaggerates differences between layers. The slab's free faces can set its gap. The melt's height is fixed by an assumed volume for each oxide, which the added thickness mostly repeats.", "note": "This is one small glass. Its step scatters from glass to glass by 0.6 to 1.2 V, depending on the layer, so only the mean of many is a prediction. A state's shares are as the DFT code divides it among the atoms, and another division would give other shares.", "zero_of_the_shifts": "The blank only adds HfO₂ to HfO₂, which should shift nothing, yet its vacuum step lies 0.26 ± 0.05 V from that of the stack with no layer, for an unknown cause. So the zero of these shifts is unsure by about that much, and those from the blank were mostly more negative than the measured ones.", "threshold_shift_of_all_cells_V": {"mean": -0.852, "standard_error": 0.079, "cells": 126, "mean_from_the_stack_with_no_layer": -0.586}, "r2SCAN": {"vacuum_step_hafnia_less_silica_eV": -0.442, "slab_gap_eV": 4.049, "highest_filled_state_shares": {"O": 0.93, "Si": 0.02, "Hf": 0.02, "Li": 0.03}, "lowest_empty_state_shares": {"O": 0.43, "Si": 0.02, "Hf": 0.55, "Li": 0.01}, "threshold_shift_V": -1.176, "largest_force_left_eV_per_angstrom": 0.076, "dopants": {"Li": {"effective_coordination_number": 2.98, "oxygen_bond_angstrom": 1.954, "share_of_its_oxygens_on_Si": 0.63, "share_of_its_oxygens_on_Hf": 0.58}}, "Si_O_Si_bridges": 41, "oxygens_on_one_Si": 14, "O_O_bonds": 0}, "structure_from_the_learned_potentials": {"cell_angstrom": [10.5, 10.5, 27.0], "elements": "O O O O Si O Si O O O O O Si O O Si Si Si O Si Si O O O Si O Si O O Si O O O Si O O O O O Si Si O O Si O O O O O Si Si O O O O O O Si Si O Si O O O Si Si O O Si O O Si O O Hf Hf O O O O O O O O O Hf Hf O Hf O Hf Hf Hf Hf O O Hf O Hf O O O O O O O O Hf Hf O Hf Hf Hf O O O Hf O O O O O O Hf O Hf O O O O O O Hf Hf O O O Hf O O O O Hf Hf Li Li Li O Li O Li O Li Li O Li", "tags": "101100001101111010111001000011101101111100010001011101000000111001010010112112121122211212111222212212111212222211222221211211111212212111122212111111111111", "positions_angstrom": [[4.737, 7.389, 10.134], [8.443, 6.073, 7.617], [7.29, 6.378, 12.545], [5.806, 8.958, 11.846], [9.724, 2.888, 8.098], [2.887, 0.908, 7.803], [4.263, 3.494, 6.771], [10.034, 6.24, 5.607], [0.835, 9.026, 9.953], [0.509, 0.831, 12.187], [4.219, 4.968, 6.104], [9.751, 5.629, 13.042], [3.356, 1.803, 9.096], [4.037, 4.91, 10.237], [1.722, 3.137, 15.513], [7.697, 0.242, 5.628], [9.987, 0.423, 13.34], [8.454, 5.959, 5.984], [6.637, 2.272, 10.076], [2.589, 3.868, 14.307], [6.136, 6.89, 13.635], [3.634, 6.554, 7.966], [2.22, 6.694, 5.801], [9.176, 2.202, 9.525], [1.938, 1.7, 6.716], [7.77, 4.581, 5.394], [6.352, 8.117, 5.888], [4.83, 7.526, 5.743], [8.959, 6.15, 10.44], [5.973, 0.78, 10.322], [8.295, 3.907, 11.654], [3.028, 2.708, 6.015], [8.913, 8.8, 8.788], [8.784, 5.386, 9.012], [8.655, 2.882, 6.911], [7.514, 4.364, 9.266], [4.652, 6.949, 12.861], [6.05, 5.809, 14.78], [2.355, 2.129, 10.286], [7.972, 3.118, 10.251], [7.491, 9.409, 8.271], [9.236, 10.458, 5.184], [0.541, 7.594, 7.702], [1.707, 8.009, 10.943], [6.641, 9.567, 5.156], [3.904, 3.24, 8.363], [10.012, 4.357, 8.733], [6.828, 10.104, 9.598], [6.643, 8.289, 7.47], [3.663, 6.292, 9.572], [8.558, 5.558, 11.948], [3.044, 8.721, 11.584], [7.672, 0.173, 7.262], [0.865, 7.368, 12.148], [0.144, 10.117, 7.469], [0.609, 8.67, 5.301], [5.844, 3.1, 6.6], [0.024, 8.908, 8.55], [0.727, 7.261, 6.102], [7.322, 1.73, 5.076], [0.715, 6.321, 13.384], [3.213, 2.906, 13.186], [2.167, 6.756, 10.044], [1.306, 0.767, 5.544], [0.179, 10.134, 5.839], [4.551, 8.034, 11.597], [0.671, 2.4, 7.517], [1.016, 7.083, 14.759], [3.73, 6.478, 6.368], [7.495, 7.1, 5.342], [4.582, 0.876, 9.558], [7.357, 3.101, 5.982], [9.568, 5.318, 18.365], [10.336, 9.499, 14.051], [7.439, 7.058, 21.496], [2.766, 3.744, 17.32], [7.176, 5.058, 17.607], [8.587, 1.809, 21.924], [3.625, 4.618, 15.357], [8.913, 3.56, 20.111], [9.919, 1.644, 14.454], [4.208, 8.77, 18.304], [3.337, 5.305, 21.921], [0.939, 3.556, 19.918], [0.9, 8.808, 21.876], [2.598, 10.41, 17.7], [0.265, 1.709, 16.304], [8.588, 8.807, 21.924], [8.487, 3.568, 17.917], [6.188, 3.561, 19.911], [5.329, 8.764, 16.473], [5.86, 1.54, 16.374], [2.945, 7.024, 17.876], [7.44, 3.559, 21.497], [3.343, 8.812, 21.92], [6.147, 8.81, 21.865], [4.779, 8.811, 20.391], [2.011, 1.902, 17.808], [10.031, 8.809, 20.402], [3.342, 1.809, 21.92], [1.804, 5.064, 13.428], [3.658, 3.559, 20.103], [9.59, 10.436, 16.498], [9.452, 7.296, 16.392], [4.62, 2.951, 17.17], [3.663, 7.059, 20.111], [4.278, 5.348, 18.091], [4.778, 1.811, 20.39], [7.442, 0.057, 21.497], [0.898, 1.81, 21.879], [10.03, 1.81, 20.403], [2.192, 3.557, 21.501], [8.333, 0.135, 17.98], [1.597, 8.566, 17.528], [8.912, 7.062, 20.106], [6.142, 5.31, 21.868], [2.192, 7.059, 21.502], [6.189, 7.057, 19.909], [0.941, 7.062, 19.917], [6.676, 3.242, 15.58], [3.662, 0.062, 20.104], [6.303, 8.375, 14.375], [7.22, 1.923, 17.889], [2.197, 0.058, 21.502], [6.528, 7.484, 17.179], [8.281, 6.952, 17.92], [9.592, 3.48, 16.319], [1.538, 0.067, 16.019], [9.752, 1.761, 18.283], [0.895, 5.313, 21.869], [6.811, 10.193, 16.732], [8.585, 5.312, 21.92], [4.776, 5.308, 20.393], [5.614, 4.766, 16.399], [6.146, 1.812, 21.864], [8.933, 8.795, 18.504], [1.755, 5.467, 17.423], [0.248, 8.768, 15.83], [4.251, 0.203, 16.675], [8.915, 0.059, 20.111], [0.941, 0.058, 19.922], [6.19, 0.058, 19.911], [6.643, 10.147, 13.231], [10.026, 5.312, 20.396], [2.204, 1.499, 12.269], [5.413, 3.962, 9.502], [2.954, 3.824, 11.308], [3.809, 7.441, 16.118], [0.038, 5.582, 16.656], [5.759, 0.872, 14.47], [8.532, 3.047, 14.786], [5.755, 0.928, 11.903], [0.567, 1.326, 10.484], [4.925, 2.061, 13.238], [8.437, 0.236, 12.798], [3.286, 6.509, 14.623]]}, "structure_after_r2SCAN": {"cell_angstrom": [10.5, 10.5, 27.0], "elements": "O O O O Si O Si O O O O O Si O O Si Si Si O Si Si O O O Si O Si O O Si O O O Si O O O O O Si Si O O Si O O O O O Si Si O O O O O O Si Si O Si O O O Si Si O O Si O O Si O O Hf Hf O O O O O O O O O Hf Hf O Hf O Hf Hf Hf Hf O O Hf O Hf O O O O O O O O Hf Hf O Hf Hf Hf O O O Hf O O O O O O Hf O Hf O O O O O O Hf Hf O O O Hf O O O O Hf Hf Li Li Li O Li O Li O Li Li O Li", "tags": "101100001101111010111001000011101101111100010001011101000000111001010010112112121122211212111222212212111212222211222221211211111212212111122212111111111111", "positions_angstrom": [[4.63, 7.472, 10.115], [8.443, 6.073, 7.617], [7.237, 6.33, 12.401], [5.447, 9.202, 11.809], [9.724, 2.888, 8.098], [2.887, 0.908, 7.803], [4.263, 3.494, 6.771], [10.034, 6.24, 5.607], [0.78, 8.934, 9.967], [0.516, 0.695, 11.991], [4.219, 4.968, 6.104], [9.654, 5.405, 13.028], [3.312, 1.821, 9.11], [4.083, 4.927, 10.227], [1.759, 2.898, 15.357], [7.697, 0.242, 5.628], [10.075, 0.185, 13.171], [8.454, 5.959, 5.984], [6.551, 2.247, 9.768], [2.597, 3.656, 14.156], [6.091, 6.758, 13.514], [3.634, 6.554, 7.966], [2.22, 6.694, 5.801], [9.144, 2.189, 9.495], [1.938, 1.7, 6.716], [7.77, 4.581, 5.394], [6.352, 8.117, 5.888], [4.83, 7.526, 5.743], [8.944, 6.087, 10.434], [5.962, 0.784, 10.293], [8.156, 3.818, 11.57], [3.028, 2.708, 6.015], [8.908, 8.81, 8.781], [8.77, 5.366, 8.998], [8.655, 2.882, 6.911], [7.49, 4.354, 9.183], [4.623, 6.901, 12.753], [6.05, 5.625, 14.598], [2.241, 2.224, 10.205], [7.869, 3.067, 10.143], [7.491, 9.409, 8.271], [9.236, 10.458, 5.184], [0.541, 7.594, 7.702], [1.582, 7.864, 10.933], [6.641, 9.567, 5.156], [3.904, 3.24, 8.363], [10.012, 4.357, 8.733], [6.748, 10.07, 9.557], [6.643, 8.289, 7.47], [3.647, 6.293, 9.566], [8.492, 5.448, 11.898], [2.842, 8.593, 11.664], [7.672, 0.173, 7.262], [0.702, 7.095, 12.029], [0.144, 10.117, 7.469], [0.609, 8.67, 5.301], [5.844, 3.1, 6.6], [0.024, 8.908, 8.55], [0.727, 7.261, 6.102], [7.322, 1.73, 5.076], [0.658, 6.058, 13.274], [3.264, 2.729, 13.031], [2.12, 6.67, 9.997], [1.306, 0.767, 5.544], [0.179, 10.134, 5.839], [4.39, 8.059, 11.592], [0.671, 2.4, 7.517], [1.076, 6.81, 14.623], [3.73, 6.478, 6.368], [7.495, 7.1, 5.342], [4.444, 0.885, 9.781], [7.357, 3.101, 5.982], [9.591, 5.085, 18.142], [10.591, 9.299, 13.852], [7.451, 6.818, 21.275], [2.778, 3.523, 17.2], [7.201, 4.837, 17.382], [8.599, 1.568, 21.703], [3.616, 4.452, 15.172], [8.925, 3.319, 19.89], [9.963, 1.417, 14.271], [4.228, 8.526, 18.12], [3.349, 5.064, 21.701], [0.952, 3.315, 19.697], [0.912, 8.567, 21.656], [2.601, 10.195, 17.576], [0.292, 1.485, 16.114], [8.6, 8.566, 21.703], [8.506, 3.35, 17.704], [6.2, 3.32, 19.691], [5.335, 8.563, 16.315], [5.858, 1.344, 16.244], [2.951, 6.799, 17.695], [7.452, 3.318, 21.277], [3.355, 8.571, 21.7], [6.159, 8.569, 21.644], [4.791, 8.57, 20.17], [2.038, 1.682, 17.663], [10.043, 8.568, 20.181], [3.354, 1.568, 21.699], [1.732, 4.782, 13.237], [3.671, 3.318, 19.882], [9.601, 10.194, 16.252], [9.467, 7.072, 16.158], [4.63, 2.762, 17.006], [3.675, 6.819, 19.89], [4.289, 5.128, 17.908], [4.79, 1.57, 20.17], [7.454, -0.183, 21.276], [0.91, 1.57, 21.658], [10.042, 1.569, 20.182], [2.204, 3.317, 21.28], [8.366, -0.106, 17.75], [1.608, 8.343, 17.362], [8.924, 6.821, 19.885], [6.154, 5.069, 21.647], [2.204, 6.818, 21.281], [6.201, 6.817, 19.689], [0.953, 6.821, 19.696], [6.649, 3.032, 15.373], [3.674, -0.179, 19.883], [6.307, 8.234, 14.216], [7.253, 1.697, 17.713], [2.209, -0.182, 21.282], [6.558, 7.285, 16.976], [8.316, 6.723, 17.692], [9.608, 3.26, 16.105], [1.576, -0.14, 15.882], [9.778, 1.52, 18.055], [0.907, 5.072, 21.648], [6.833, 9.986, 16.52], [8.597, 5.071, 21.7], [4.788, 5.068, 20.172], [5.611, 4.564, 16.205], [6.158, 1.571, 21.644], [8.998, 8.562, 18.271], [1.768, 5.243, 17.241], [0.3, 8.556, 15.659], [4.281, 0.016, 16.61], [8.927, -0.182, 19.891], [0.953, -0.183, 19.701], [6.202, -0.183, 19.69], [6.656, 10.042, 13.145], [10.038, 5.071, 20.176], [2.243, 1.341, 12.075], [5.408, 3.971, 9.442], [2.918, 3.828, 11.281], [3.818, 7.241, 15.938], [0.052, 5.326, 16.446], [5.678, 0.677, 14.353], [8.581, 2.844, 14.564], [6.156, 1.076, 11.851], [0.451, 1.563, 10.463], [5.045, 2.02, 13.155], [8.525, -0.148, 12.74], [3.127, 6.348, 14.52]]}, "run_times": ["melt and quench of 2 cells with the learned potential PET-MAD, 64 runs (156 atoms): 1,979 to 5,468 s each on 4 vCPUs (AMD EPYC, Intel Xeon).", "r²SCAN relaxation, 126 runs (156 atoms): 79 to 797 s each on 16 vCPUs (AMD EPYC, Intel Xeon).", "HSE06 single point, 4 runs (156 atoms): 360 to 636 s each on 16 vCPUs (AMD EPYC, Intel Xeon)."]}